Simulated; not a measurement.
{"formula": "YSc2Hf", "space_group": "C2/m", "property": "electric field gradients and quadrupole couplings", "method": {"name": "r²SCAN", "program": "dft", "known_error": "These runs use the DFT code's usual PAW data, as the ground state did."}, "notes": ["The gradients are for atoms at rest. Vzz is the tensor's principal value of largest size. A coupling is the size of eQVzz/h, for the isotope's tabulated quadrupole moment Q (Stone, IAEA, INDC(NDS)-0833, 2021). A site's number counts its element's sites in the structure's order.", "Spin–orbit coupling is left out, which can move the gradients at and beside Hf. In our tests it moved some heavy elements' by next to nothing, and Bi's in Bi₂Se₃ by over half.", "The gradients are those of the magnetic state, whose order, uneven filling of the orbitals or slight distortion can give a site a gradient or an asymmetry that the structure's symmetry forbids. Where it makes a site's atoms differ, the largest is given. An NQR line leaves out the hyperfine field of that order, which would split it."], "caution": "Some of these results are doubtful; see the notes after them.", "structure": {"cell": {"a": 15.274, "b": 3.321, "c": 8.354, "beta": 95.26}, "sites": [["Y", "4i", 0.1417, 0, 0.4378], ["Sc", "4i", 0.2358, 0, 0.8325], ["Sc", "4i", 0.4573, 0, 0.254], ["Hf", "4i", 0.0904, 0, 0.0629]], "relaxed_in": "r²SCAN", "starting_structure": "a calculated one from the Alexandria database"}, "values": {"sites": {"Y": {"Vzz_1e21_V_per_m2": 4.93, "asymmetry": 0.36}, "Sc1": {"Vzz_1e21_V_per_m2": 1.36, "asymmetry": 0.82, "Vzz_axis": "at 42° to its shortest bond (to Hf)", "isotope": "45Sc", "quadrupole_coupling_size_MHz": 7.22, "highest_NQR_line_MHz": 1.44}, "Sc2": {"Vzz_1e21_V_per_m2": -2.05, "asymmetry": 0.02, "Vzz_axis": "along b (towards a neighbouring Sc)", "isotope": "45Sc", "quadrupole_coupling_size_MHz": 10.9, "highest_NQR_line_MHz": 2.34}, "Hf": {"Vzz_1e21_V_per_m2": 7.63, "asymmetry": 0.63, "isotope": "177Hf", "quadrupole_coupling_size_MHz": 622, "highest_NQR_line_MHz": 128}}}, "ground_state": {"method": "r²SCAN", "program": "dft", "energy_above_hull_meV_per_atom": 79, "magnetic_order": "antiferromagnetic", "kind_of_order_is_decided_in_this_method": false}, "notes_on_the_results": {"notes": ["At Y and Hf, a coarser mesh of k-points may change the gradient by up to a quarter, or by 0.04 × 10²¹ V/m² where it is small.", "Where the asymmetry is near 1, Vzz's sign and axis say little.", "The remaining notes are on the crystal's structure and ground state.", "The magnetic order is undecided, since the lowest states are too close to rank with confidence. DFT often gives a metal weak moments that the real one lacks, so this one's may not be real."]}, "run_times": {"this_property": ["r²SCAN single point with electric field gradients (16 atoms, 500 k-points, spin-polarised): 4.8 min on 16 vCPUs (Intel Xeon).", "r²SCAN single point with electric field gradients on a coarser k-mesh as a check (16 atoms, 225 k-points, spin-polarised): 91 s on 16 vCPUs (Intel Xeon).", "Together these used 1.7 vCPU-hours."]}}